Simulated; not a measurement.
{"formula": "Cu3MnSe2S2", "space_group": "Cmm2", "property": "band gap", "method": {"name": "HSE06, without phonons or spin–orbit coupling", "program": "dft", "known_error": "In our tests on 44 magnetic insulators of 3d metals, HSE06 missed the measured gap, mostly an edge of absorption, by 0.7 eV on average, and was usually too wide."}, "notes": ["Whether the gap is direct is judged in the zone of the magnetic cell, which is twice as large as the crystal's primitive cell and folds its bands.", "HSE06 can hold up moments and open a false gap in a compound that is really a metal, as many with one d electron or a mixed valence are.", "The remaining notes are on the crystal's structure and ground state.", "r²SCAN can choose the wrong magnetic order, or give one to a crystal that really has none."], "caution": "The crystal's structure or ground state is in some doubt; see the notes after the results.", "structure": {"cell": {"a": 7.626, "b": 7.935, "c": 5.511}, "sites": [["Cu", "2a", 0, 0, 0], ["Cu", "4c", 0.25, 0.25, 0.4804], ["Mn", "2a", 0, 0, 0.4924], ["Se", "4d", 0.2503, 0, 0.7342], ["S", "4e", 0, 0.2244, 0.2602]], "relaxed_in": "r²SCAN", "starting_structure": "a calculated one, made by putting other elements into a structure from the Materials Project or the Crystallography Open Database and relaxing it with the learned potential PET-OMat"}, "values": {"band_gap_eV": 0.55, "gap_type": "indirect, but nearly direct", "least_direct_gap_eV": 0.57}, "ground_state": {"method": "r²SCAN", "program": "dft", "energy_above_hull_meV_per_atom": 45, "band_gap_eV": 0.12, "magnetic_order": "antiferromagnetic"}, "notes_on_the_results": {"notes": ["The remaining notes are on the crystal's structure and ground state.", "In its magnetic order, a distortion strains the crystal by up to 0.2%, which is averaged out in the structure that is given.", "Calculated moments can open a gap as narrow as this crystal's in one that is really a metal, as r²SCAN's do in TaSe₂, though a real gap may also be wider."]}, "run_times": {"this_property": ["HSE06 single point with band energies, 2 runs (16 atoms, 24 k-points, spin-polarised): 2.1 min (bands at 4 k-points) and 3.0 min (bands at 5 k-points) on 16 vCPUs (AMD EPYC).", "PBEsol+U single point, 2 runs (16 atoms, 8 k-points, spin-polarised): 17 to 19 s each on 4 vCPUs (AMD EPYC).", "PBEsol+U search for the lowest filling of the orbitals (16 atoms, 8 k-points, spin-polarised, light settings): 40 s on 4 vCPUs (AMD EPYC).", "HSE06 single point with band energies (16 atoms, 24 k-points, bands at 4 k-points, spin-polarised): 8.2 min on 16 vCPUs (AMD EPYC).", "Together these used 3.6 vCPU-hours."]}}